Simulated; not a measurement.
{"formula": "RbAg2BiBr6", "space_group": "R3", "property": "spin–orbit splittings at the band edges", "method": {"name": "r²SCAN with spin–orbit coupling", "program": "dft", "known_error": "In our tests on 11 semiconductors with no atom heavier than tellurium, r²SCAN's split-off energies were typically 5% under the measured ones (in Carrier and Wei, arXiv:cond-mat/0403409), while its gaps are usually too narrow, and its spin splittings have had only one test against measurement (Sakano et al., arXiv:1205.3005)."}, "notes": ["The bands, and so the gap, were made self-consistent with spin–orbit coupling, with no atom moved.", "Coordinates of k are in the reciprocal axes of the conventional cell.", "The remaining notes are on the crystal's structure and ground state.", "r²SCAN+rVV10 puts Cu's and Ag's filled d levels too high, so such a compound's gap is typically 1 to 2 eV too narrow, and can close.", "With spin–orbit coupling a gap in r²SCAN+rVV10 is usually too narrow, so it needn't be nearer the real one than the gap without."], "structure": {"cell": {"a": 7.425, "c": 20.031}, "sites": [["Rb", "3a", 0, 0, 0], ["Ag", "3a", 0, 0, 0.1981], ["Ag", "3a", 0, 0, 0.7232], ["Bi", "3a", 0, 0, 0.5318], ["Br", "9b", 0.0034, 0.3466, 0.4597], ["Br", "9b", 0.0991, 0.7606, 0.2889]], "relaxed_in": "r²SCAN+rVV10", "starting_structure": "a calculated one from the Alexandria database"}, "values": {"r²SCAN_gap_without_the_coupling_eV": 2.38, "r²SCAN_gap_with_the_coupling_eV": 1.69, "valence_top_at": "zone-boundary point k = (0, 0.5, 1)", "conduction_bottom_at": "near k = (0, 0, 0.5)", "valence_spin_splitting_meV": 0, "valence_spin_splitting_coefficient_α_eV_Å": 0.07, "conduction_spin_splitting_meV": 39, "conduction_spin_splitting_coefficient_α_eV_Å": 0.26}, "ground_state": {"method": "r²SCAN+rVV10", "program": "dft", "energy_above_hull_meV_per_atom": 35, "magnetic_order": "none"}, "notes_on_the_results": {"notes": ["Without the coupling, neither edge is a threefold level that lies clear of the other bands, so no split-off energy is given.", "Spins at the valence edge: the band's two branches lie within 1 meV of each other. Near the zone-boundary point k = (0, 0.5, 1) they part by 2αk, with a linear coefficient α of 0.07 eV Å roughly along [1 −3 2], under 0.05 roughly along [2 3 0], and next to nothing at right angles to both. The spins turn the opposite way to k as k goes round the point, in Dresselhaus's pattern. Their component along any one axis makes up at most 88% of their squared length, with each direction of k weighted by its splitting squared. The points that are equivalent to it, or nearly, have other axes, and over them all the share is 77%. Rashba's pattern makes up 5% of the spins' squared length, with the same weights.", "Spins at the conduction edge: the band's two branches lie 39 meV apart. The edge lies 0.157 Å⁻¹ from Γ, where time reversal makes them meet, and 19 meV lower than the band there. Near Γ they part by 2αk, with a linear coefficient α of 0.26 eV Å across [0 0 1] and 0.15 along it. The edge's offset is partly in a direction with less splitting, and parts the levels only as 0.091 Å⁻¹ would at the largest α. The spins circle round the point at right angles to k, in Rashba's pattern. Their component along any one axis makes up at most 50% of their squared length, with each direction of k weighted by its splitting squared. But the spin–orbit field that splits the branches keeps less to one axis than the spins do, since they follow it more fully along some axes than along others. The field's share, which is the largest α² over the sum of α² along α's three principal axes, is 43%, and counts as the overall share. Rashba's pattern makes up 96% of the spins' squared length, with the same weights."]}, "run_times": {"this_property": ["r²SCAN single point, 2 runs (10 atoms): 7 s (3×3×3 k-mesh) and 21 s (5×5×5 k-mesh) on 4 vCPUs (Intel Xeon).", "r²SCAN single point with band energies, 3 runs (10 atoms, 3×3×3 k-mesh): from 8 s (bands at 7 k-points) to 23 s (bands at 51 k-points) on 4 vCPUs (Intel Xeon), summing to 52 s.", "r²SCAN+SOC single point with band energies (10 atoms, 3×3×3 k-mesh, with a search for the band edges over many further k-points): 14 s on 16 vCPUs (AMD EPYC).", "Together these used 9.1 vCPU-minutes."]}}